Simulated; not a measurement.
{"step": "H2* + F* → HF* + H*", "face": "β-Mo₂N(001)", "about": "Part of a network of reactions for the thermal atomic layer deposition of Mo2N on itself. The slab was cut from the crystal at rev-vdW-DF2's lattice (a = 4.244, c = 7.987 Å), and is 10.3 Å thick, with its lowest 67% of atoms held and Mo and N outermost. In rev-vdW-DF2 it had the lowest surface energy of 12 endings with the film's own formula, of 8 low-index faces that aren't polar, each in its smallest cell. In rev-vdW-DF2's tests of this slab with Cl, CO and an adatom, a finer k-mesh than the energies' moved an energy of adsorption by up to 0.03 eV (1.3%), a wider cell (where the site was the same) by 0.01 eV (0.4%), and more held layers by 0.01 eV (0.6%), where the percentages are of those energies' mean size. In rev-vdW-DF2 3.5% of the bulk crystal's phonon modes are imaginary, down to 125i cm⁻¹, so it may distort, though this slab didn't. By that functional's static energies this ending would take up more N wherever the film is stable, so a lone fragment here binds to a face that would probably be partly covered. Vibrations are taken on a rigid slab, so by the reduced mass the stretch of a bond to one of its N, other than H's, can be a quarter or more too low. The film is taken to be this form of the crystal, though it may grow in another, or be amorphous.", "method": "Plane-wave PAW DFT in our DFT code. rev-vdW-DF2 made the structures and vibrations, from starts that learned potentials proposed, and r²SCAN+rVV10, optB88-vdW and RPBE are single points on those structures. optB88-vdW is close kin to rev-vdW-DF2, so their agreement shows little, and RPBE has no dispersion, so it binds large fragments too weakly. A star marks what is adsorbed. Each fragment is alone in its cell on a clean face, where a film that grows is crowded and rough. Energies are electronic, with no zero-point energy unless they say so. The slab is Mo72N36, with its lowest 72 atoms held, in a cell of 1.08 nm² by 25 Å, with a dipole correction. Its k-mesh is 2×2 shifted for structures and 3×3 shifted for energies, which are extrapolated from a Gaussian smearing of 0.2 eV. Each energy had a search for lower electronic states. rev-vdW-DF2's also tested for a magnet, and the other methods have spin only where it found one. Wavenumbers are with the slab held still, so by the reduced mass the stretch of a bond to one of its atoms is too low, by up to about half where that atom is much the lighter. Reactants and products are each at their lowest found, and apart, from runs that aren't among those timed here. For a metal complex that any cycle doses, a whole silane, H2, O2, O3 and N2O, that is only among the forms in which it lands from the gas. Atoms count as bonded within 1.22 times the sum of their covalent radii plus 0.1 Å, and hollows of different stacking aren't told apart.", "search": "The learned potential PET-MAD began 18 scans and 40 guesses with the bonds half made, and refined the lowest, which it also tried at 24 other places. Another learned potential climbed from 32 copies of the lowest tops. DFT tried 2 of the lowest paths, and a lower one may exist. Moves between sites and conformers are taken to be faster than the step. One calculator jumped between all these structures, which is the likely cause of any warning on its trajectory's energy.", "known_errors": ["Against 15 barriers of small molecules on Ru, Rh, Ir and NiAl, derived from measurements (three are those of functionals that match molecular beams, one of them RPBE), the mean absolute error was 0.41 eV (46% of the mean size) in rev-vdW-DF2, 0.50 (55%) in r²SCAN+rVV10, 0.35 (39%) in optB88-vdW and 0.16 (18%) in RPBE. On average rev-vdW-DF2 put the 7 from the gas 0.56 eV (77%) too low, the 5 splittings on the surface 0.29 eV (31%) too low and the 3 recombinations 0.28 eV (22%) too high. In rev-vdW-DF2, 29 differences between them of over 0.2 eV (0.87 on average) were 58% off, and 86% had the right sign. So rev-vdW-DF2 missed our pass mark (0.2 eV and 25%, with differences under 50% off and 85% right in sign). RPBE met it. Trends between faces are barely tested. No measured case had a halogen, a precursor or a large ligand, or was on Mo or a silicide.", "A random 162 steps were searched again on PET-MAD alone, about three times as hard and from another seed. In rev-vdW-DF2 its top was over 0.1 eV lower (about 14% of a typical barrier) in 24, and that much higher in 11. Only 10 of the lower ones were converged saddles that lead to the products, and those were at most 0.5 eV lower.", "As a test of the program alone, VASP made r²SCAN+rVV10 single points on the same structures for 1099 steps of smaller fragments without spin. Its barriers differed from our DFT code's by a mean 0.004 eV (0.6% of their mean size), and by at most 0.03."], "outcome": "The top is a saddle that was converged on DFT's forces, with a negative curvature along its mode. DFT relaxations from its two sides gave the structures before and after it. Those could stop at 0.05 eV/Å, so either may be a shelf and no true minimum.", "top_above_the_reactants_eV": {"rev-vdW-DF2": 1.18, "r²SCAN+rVV10": 1.35, "optB88-vdW": 1.29, "RPBE": 1.21, "range": "0.17 eV, 14% of their mean size (0.17 eV without RPBE)"}, "reaction_energy_eV": {"rev-vdW-DF2": 1.05, "r²SCAN+rVV10": 1.22, "optB88-vdW": 1.19, "RPBE": 1.09, "range": "0.17 eV, 15% of their mean size (0.17 eV without RPBE)", "signs": "agree"}, "rates": {"about": "By transition-state theory, at kT/h over the highest in free energy of the top and the two sides, with no tunnelling, diffusion or count of equivalent paths. Where two fragments meet, a constant is per site, and is to be multiplied by both coverages. The adsorbate's atoms vibrate harmonically on a rigid slab, with imaginary modes and those under 50 cm⁻¹ raised to that, which understates the entropy of what is loosely bound.", "°C": [200, 300, 400], "forward": {"rev-vdW-DF2_zero_point_change_to_the_top_eV": -0.07, "rev-vdW-DF2_prefactor_over_the_top_at_300_°C_per_s": "3.5e+13", "log10_rate_constant_per_s": {"rev-vdW-DF2": [1.6, 3.8, 5.3], "r²SCAN+rVV10": [-0.2, 2.3, 4.1], "optB88-vdW": [0.5, 2.8, 4.5], "RPBE": [1.3, 3.5, 5.1], "range": [1.8, 1.5, 1.2], "range_without_RPBE": [1.8, 1.5, 1.2]}}, "backward": {"rev-vdW-DF2_zero_point_change_to_the_top_eV": 0.0, "rev-vdW-DF2_prefactor_over_the_top_at_300_°C_per_s": "9.9e+12", "log10_rate_constant_per_s": {"rev-vdW-DF2": [11.5, 11.8, 12.0], "r²SCAN+rVV10": [11.6, 11.9, 12.1], "optB88-vdW": [11.8, 12.1, 12.2], "RPBE": [11.7, 11.9, 12.1], "range": [0.3, 0.3, 0.2], "range_without_RPBE": [0.3, 0.3, 0.2]}}}, "in_rev-vdW-DF2": {"apart": {"H2*": "H to 1 Mo (×2)", "F*": "F to 1 Mo", "HF*": "F to 1 Mo", "H*": "H to 4 Mo"}, "along_the_path": {"before": {"eV_against_the_top_on_the_structures_mesh": -1.13, "parting_H1–H2_Å": 0.84, "forming_H1–F3_Å": 2.73, "bonded": "H to 1 Mo (×2); F to 1 Mo"}, "top": {"eV_against_the_top_on_the_structures_mesh": 0.0, "parting_H1–H2_Å": 1.86, "forming_H1–F3_Å": 0.96, "bonded": "H to 2 Mo; F to 1 Mo"}, "after": {"eV_against_the_top_on_the_structures_mesh": -0.02, "parting_H1–H2_Å": 2.14, "forming_H1–F3_Å": 0.96, "bonded": "H to 4 Mo; F to 1 Mo"}}, "at_the_top": {"bonds_to_the_slab_Å": {"H2–Mo(s)": [1.97, 2.08], "F3–Mo(s)": [2.41]}, "own_bonds_Å": {"H1–F3": 0.96}, "bader_charge_e": -0.52, "bader_charges_e": {"H1": 0.67, "H2": -0.45, "F3": -0.74}, "work_function_eV": {"clean": 4.15, "with_it": 4.16}, "d_band_centre_of_the_bonded_atoms_when_clean_eV": -0.32, "largest_move_of_a_slab_atom_Å": 0.08, "wavenumbers_cm-1": "222i 87 106 179 285 541 591 997 3341", "structure_Å": "H1 0.00 0.00 2.00; H2 -0.71 0.67 0.42; F3 0.57 -0.77 2.13; Mo(s) 0.80 1.91 -0.31; Mo(s) -2.11 1.89 -0.25; Mo(s) 0.82 -1.05 -0.25"}}, "run_times": ["a search for a fragment's poses with the learned potential PET-MAD (110 atoms): 193 s on 16 vCPUs (Intel Xeon).", "a search for a step's saddles with the learned potential PET-MAD (111 atoms): 1,533 s on 16 vCPUs (AMD EPYC).", "rev-vdW-DF2 search for a saddle and its ends in our DFT code, with the learned potential PET-MAD choosing the steps, 2 runs (111 atoms): 108 to 10,663 s each on 16 vCPUs (AMD EPYC, Intel Xeon).", "rev-vdW-DF2 relaxation of a slab in our DFT code (108 atoms): 56 s on 16 vCPUs (AMD EPYC).", "rev-vdW-DF2 single point on a slab in our DFT code, with a search for lower electronic states, 3 runs (108 to 111 atoms): 35 to 473 s each on 16 vCPUs (AMD EPYC, Intel Xeon).", "r²SCAN+rVV10 single point on a slab in our DFT code, with a search for lower electronic states, 2 runs (108 to 111 atoms): 211 to 332 s each on 16 vCPUs (AMD EPYC, Intel Xeon).", "optB88-vdW single point on a slab in our DFT code, with a search for lower electronic states, 2 runs (108 to 111 atoms): 247 to 608 s each on 16 vCPUs (Intel Xeon).", "RPBE single point on a slab in our DFT code, with a search for lower electronic states, 2 runs (108 to 111 atoms): 88 to 180 s each on 16 vCPUs (Intel Xeon).", "searches for saddles and their ends with a learned potential, and not DFT (111 atoms): 19 s on one shared H100.", "rev-vdW-DF2 force constants of an adsorbate by finite differences in our DFT code (111 atoms): 274 s on 16 vCPUs (AMD EPYC)."]}